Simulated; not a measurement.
{"formula": "BaAs", "space_group": "P-62m", "property": "band gap", "method": {"name": "HSE06, without phonons or spin–orbit coupling, but for the values that name the coupling", "program": "dft"}, "notes": ["In our tests on 16 gaps under 4 eV, HSE06 with the coupling was 0.2 eV narrower than measured on average, and it can be 1 eV narrower in an ionic crystal."], "values": {"band_gap_eV": 0.96, "gap_type": "indirect", "valence_top_at": "Γ", "conduction_bottom_at": "A", "least_direct_gap_eV": 1.1, "least_direct_gap_at": "A", "band_gap_with_spin_orbit_eV": 0.89}, "structure": {"cell": {"a": 8.707, "c": 6.535}, "sites": [["Ba", "3f", 0.3066, 0, 0], ["Ba", "3g", 0.6424, 0, 0.5], ["As", "2e", 0, 0, 0.3108], ["As", "4h", "1/3", "2/3", 0.1951]], "relaxed_in": "r²SCAN+rVV10", "starting_structure": "a calculated one, made by putting other elements into a structure from the Materials Project or the Crystallography Open Database and relaxing it with the learned potential PET-OMat"}, "ground_state": {"method": "r²SCAN+rVV10", "program": "dft", "energy_above_hull_meV_per_atom": 1, "band_gap_eV": 0.59, "magnetic_order": "none"}, "notes_on_the_results": {"notes": ["The gap with spin–orbit coupling is HSE06's, less the 0.07 eV that the coupling takes from the gap in r²SCAN on this structure."], "on_the_method": {"known_error": "In our tests on 27 semiconductors to which it gave under 1 eV, HSE06 missed the measured gap by 0.2 eV on average."}}, "run_times": {"this_property": ["HSE06 single point with band energies (12 atoms, 36 k-points, bands at 2 k-points): 42 s on 16 vCPUs (AMD EPYC).", "r²SCAN single point, 2 runs (12 atoms): 21 s (36 k-points) and 47 s (150 k-points) on 4 vCPUs (AMD EPYC).", "r²SCAN single point with band energies, 2 runs (12 atoms, 80 k-points): 18 s (bands at 6 k-points) and 42 s (bands at 35 k-points) on 4 vCPUs (AMD EPYC).", "r²SCAN+SOC single point with band energies (12 atoms, 36 k-points, with a search for the band edges over many further k-points): 65 s on 16 vCPUs (AMD EPYC).", "Together these used 37 vCPU-minutes.", "Of these, the runs added for a study of the band edges with spin–orbit coupling (methods run: r²SCAN, r²SCAN+SOC) used 26 vCPU-minutes.", "A calculation may also rest on runs that weren't added for it."]}}